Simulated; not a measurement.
{"formula": "La2Y2CSb2", "space_group": "I4/mmm", "property": "plasma frequency and Fermi velocity", "method": {"name": "r²SCAN+rVV10", "program": "The DFT code and BoltzTraP2 26.3.1", "known_error": "In our tests on 28 metals, its plasma frequencies missed the measured ones by 13% in the median and were mostly too high, most of all in the magnets Fe and FeSn, at 1.7 and 2.6 times the measured."}, "notes": ["BoltzTraP2 interpolated the bands from 264 irreducible k-points. The sums over the Fermi surface are at 300 K, without spin–orbit coupling. The plasma frequency is Drude's, unscreened. All electrons are taken to have one mean free path λ, which isn't calculated. Correlations that make electrons heavier are left out.", "These are the figures of the magnetic order that is given, and can change much with that order."], "caution": "The crystal's structure or ground state is in some doubt; see the notes after the results.", "values": {"plasma_frequency_eV": 2.75, "rms_fermi_velocity_1e5_m_per_s": 3.09, "resistivity_times_mean_free_path_1e-16_ohm_m2": 22.3, "lowest_plasma_frequency_eV": 2.47, "highest_plasma_frequency_eV": 2.88, "resistivity_times_mean_free_path_along_best_axis_1e-16_ohm_m2": 20.5, "resistivity_times_mean_free_path_along_worst_axis_1e-16_ohm_m2": 27.3, "spin_polarisation_of_current_percent": 10}, "structure": {"cell": {"a": 4.819, "c": 16.535}, "sites": [["La", "4e", 0, 0, 0.1634], ["Y", "4c", 0, 0.5, 0], ["C", "2a", 0, 0, 0], ["Sb", "4e", 0, 0, 0.3661]], "relaxed_in": "r²SCAN+rVV10", "starting_structure": "a calculated one from the Alexandria database"}, "ground_state": {"method": "r²SCAN+rVV10", "program": "dft", "energy_above_hull_meV_per_atom": 0, "magnetic_order": "ferromagnetic", "kind_of_order_is_decided_in_this_method": false}, "notes_on_the_results": {"notes": ["The plasma frequency is 2.88 eV in the ab plane and 2.47 along c, with a root mean square of 2.75.", "The resistivity times λ is 20.5 × 10⁻¹⁶ Ω m² in the ab plane and 27.3 along c, with a harmonic mean of 22.3.", "The mean plasma frequency is 2.04 eV for the majority spin and 1.84 eV for the minority spin, which add in squares. In these sums the two spins have 0.44 and 0.39 states per eV and atom, with root-mean-square velocities of 3.13 and 3.03 × 10⁵ m/s. With one relaxation time, the current's spin polarisation is 10%, in favour of the majority spin.", "The remaining notes are on the crystal's structure and ground state.", "The magnetic order is undecided, since the lowest states are too close to rank with confidence. DFT often gives a metal weak moments that the real one lacks, so this one's may not be real."]}, "run_times": {"this_property": ["r²SCAN+rVV10 single point with band energies, 5 runs (7 atoms, 512 k-points, spin-polarised): from 17 s (bands at 46 k-points) to 39 s (bands at 320 k-points) on 16 vCPUs (AMD EPYC), summing to 2.2 min.", "BoltzTraP2, band interpolation and Boltzmann transport, 3 runs (7 atoms, 12 bands): from 5 s (108 irreducible k-points) to 6 s (46 irreducible k-points) on 4 vCPUs (Intel Xeon), summing to 16 s.", "Together these used 37 vCPU-minutes."]}}